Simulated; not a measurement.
{"material": "amorphous Al₅₀La₅₀ oxynitride with 49% N", "family": "amorphous high-κ oxides", "design": {"base": "Al", "second": "La", "second_percent": 50, "third": null, "third_percent": 0, "fourth": null, "fourth_percent": 0, "nitrogen": 49}, "nominal_atomic_percent": {"Al": 22.68, "La": 22.68, "N": 26.78, "O": 27.87}, "method": "One cell of this glass, which learned potentials quenched from the melt and DFT then relaxed. One cell's values scatter about the glass's. Springs kept the hot anions from pairing. So fast a quench leaves more disorder than a real glass has, and the composition may really crystallise or unmix. VASP then calculated the cells in r²SCAN+rVV10 at one k-point, without spin. A cell counts as relaxed if no force is over 0.15 eV/Å. A learned potential proposes how the ions follow a strain or a field, and directions in which it slides are pinned. That can leave one cell's modulus a fifth too high. The moduli are Voigt's averages, an upper bound. Neighbours are counted within 1.32 times the cation's usual distance to its three nearest anions, and their means are over the cations. The mean bond length averages each kind of bond's median. The formation energy is from the elements' crystals and molecules, whose runs had their own cutoff and k-meshes, with no correction. The electrons' responses are plain r²SCAN's. The spectrum is of independent electrons on a finer mesh, with the empty bands raised by HSE06's shift. Tauc's line is fitted where α is 30,000 to 200,000 per cm, and no gap is given where it ends well below the cells' lowest transitions. The index is at 633 nm, from ε∞ in a finite field, with that spectrum's dispersion.", "check_against_measurements": {"summary": "Against measurements on dense films and bulk glasses of oxides and oxynitrides, this method's mean error, and its root-mean-square error in a change, were: density 1% low and 5% (45 cases); Young's modulus 18% low and 21% (29 cases); index 1% high and 3% (34 cases); dielectric constant κ 3% low and 37% (76 cases); Tauc gap 13% low and 23% (31 cases, and 1 with no value). Over amorphous materials of all sorts, they were 1% high and 2% for 50 bond lengths, and 1% high and 13% for 53 coordination numbers. No formation energy or thermal conductivity was compared.", "properties": {"density": {"bar": "met", "least_change_taken_as_resolved": "12%"}, "Young's modulus": {"bar": "missed, with an error in a change of 21% (23% among films), against a bar of 11% and 64% for predicting no change", "least_change_taken_as_resolved": "26%"}, "refractive index": {"bar": "missed, with an error in a change of 4.1% among films, against a bar of 3.5% and 19% for predicting no change", "least_change_taken_as_resolved": "7%"}, "dielectric constant κ": {"bar": "missed, with an error in a change of 37% (45% among films), against a bar of 15% and 90% for predicting no change", "least_change_taken_as_resolved": "57%"}, "Tauc gap": {"bar": "missed, with an error in a change of 23%, against a bar of 9% and 39% for predicting no change", "least_change_taken_as_resolved": "26%"}, "mean bond length": {"bar": "missed, with an error in a change of 2.7% among films, against a bar of 2% and 22% for predicting no change", "least_change_taken_as_resolved": "4%"}, "mean coordination number": {"bar": "missed, with an error in a change of 13% (15% among films), against a bar of 10% and 69% for predicting no change", "least_change_taken_as_resolved": "17%"}}}, "known_limit": "In the comparison with measurements, five of nine films with much La or Zr had a calculated κ of 1.6 to 1.8 times the measured one, though two of LaLuO₃ had a third too little. So a rise in κ that comes from adding either may not be real.", "atoms_in_the_cell": {"Al": 22, "La": 22, "N": 26, "O": 27}, "density_g_per_cm3": 5.043, "youngs_modulus_gpa": 89.775, "mean_coordination": 4.864, "mean_bond_length_angstrom": 2.22, "formation_energy_ev_per_atom": -2.422, "bulk_modulus_gpa": 78.914, "shear_modulus_gpa": 34.255, "failures": [], "structure_from_the_learned_potential": {"cubic_cell_side_angstrom": 11.347, "positions_angstrom": {"Al": [[1.356, 3.425, 5.891], [4.479, 7.417, 6.247], [3.528, 0.402, 2.271], [3.067, 5.566, 7.414], [1.753, 0.633, 7.43], [3.996, 1.894, 4.295], [1.719, 5.448, 2.126], [9.913, 4.341, 5.682], [5.916, 8.232, 8.606], [1.888, 2.182, 0.795], [0.386, 9.726, 9.123], [10.991, 0.884, 9.994], [5.993, 9.914, 1.548], [6.339, 8.323, 3.654], [3.968, 3.727, 2.084], [3.424, 4.945, 4.43], [0.332, 9.451, 3.411], [2.082, 10.515, 5.065], [3.107, 9.205, 7.92], [0.65, 10.658, 1.151], [5.671, 5.686, 8.546], [4.917, 6.055, 1.778]], "La": [[8.844, 0.175, 0.846], [11.266, 7.439, 0.217], [10.974, 5.775, 8.55], [8.77, 8.06, 7.075], [5.155, 10.574, 5.633], [7.395, 2.276, 3.807], [9.795, 0.992, 6.767], [9.495, 6.496, 3.257], [5.815, 2.322, 0.376], [3.39, 8.541, 2.6], [6.593, 5.595, 5.295], [10.352, 3.879, 0.653], [3.771, 11.194, 10.21], [0.194, 1.544, 3.665], [5.224, 2.506, 7.634], [7.5, 7.742, 11.23], [0.988, 7.106, 5.656], [7.358, 11.043, 9.001], [8.413, 3.288, 9.033], [3.329, 6.891, 10.344], [2.175, 3.451, 9.482], [8.844, 10.098, 4.187]], "N": [[4.798, 8.385, 4.756], [10.804, 8.197, 8.65], [4.894, 9.743, 8.335], [2.125, 3.669, 1.861], [1.493, 4.738, 7.108], [6.674, 10.195, 3.295], [4.578, 2.018, 2.5], [4.27, 10.466, 1.182], [9.146, 1.089, 10.0], [11.291, 5.762, 1.745], [0.28, 0.125, 8.423], [4.835, 4.937, 3.32], [2.615, 10.501, 6.751], [5.841, 7.744, 1.893], [3.343, 0.151, 4.151], [3.101, 6.54, 1.342], [2.95, 7.455, 7.332], [6.047, 7.029, 7.184], [7.73, 7.509, 4.538], [9.497, 5.066, 10.286], [5.646, 6.924, 9.926], [9.263, 1.151, 4.397], [4.043, 4.787, 8.735], [1.745, 0.611, 1.704], [0.457, 2.284, 10.913], [7.118, 10.218, 0.116]], "O": [[7.944, 2.298, 1.502], [9.827, 3.512, 7.24], [1.08, 9.045, 1.768], [1.832, 8.895, 4.324], [2.011, 5.868, 3.931], [2.922, 3.249, 4.906], [0.373, 10.834, 4.654], [4.1, 5.6, 5.907], [5.693, 1.327, 9.644], [3.376, 2.058, 11.111], [2.162, 9.342, 9.484], [3.016, 1.588, 8.25], [11.313, 3.725, 4.801], [5.407, 1.789, 5.352], [1.325, 5.687, 10.12], [5.054, 4.482, 0.774], [10.611, 8.3, 4.181], [10.61, 10.674, 2.339], [8.556, 10.26, 6.548], [7.495, 1.561, 7.484], [9.327, 7.786, 1.324], [8.497, 4.327, 4.578], [7.615, 8.689, 8.958], [11.264, 10.53, 10.892], [10.142, 6.081, 6.063], [6.692, 4.391, 7.878], [1.009, 1.712, 6.185]]}}, "structure_relaxed_by_dft": {"cubic_cell_side_angstrom": 11.355, "positions_angstrom": {"Al": [[1.353, 3.428, 5.892], [4.498, 7.416, 6.265], [3.536, 0.404, 2.27], [3.066, 5.57, 7.422], [1.759, 0.638, 7.431], [3.99, 1.902, 4.297], [1.716, 5.452, 2.152], [9.922, 4.334, 5.686], [5.926, 8.218, 8.608], [1.883, 2.192, 0.797], [0.406, 9.739, 9.102], [11.001, 0.874, 10.004], [5.99, 9.91, 1.542], [6.338, 8.331, 3.662], [3.972, 3.731, 2.095], [3.412, 4.959, 4.449], [0.343, 9.465, 3.42], [2.092, 10.535, 5.07], [3.124, 9.215, 7.929], [0.668, 10.664, 1.139], [5.678, 5.679, 8.568], [4.901, 6.071, 1.771]], "La": [[8.858, 0.168, 0.833], [11.31, 7.444, 0.255], [10.972, 5.785, 8.559], [8.754, 8.048, 7.023], [5.18, 10.579, 5.622], [7.393, 2.269, 3.828], [9.806, 0.971, 6.763], [9.525, 6.508, 3.28], [5.822, 2.346, 0.383], [3.385, 8.535, 2.609], [6.57, 5.593, 5.262], [10.344, 3.885, 0.644], [3.771, 11.215, 10.235], [0.21, 1.546, 3.653], [5.222, 2.504, 7.634], [7.512, 7.734, 11.239], [0.986, 7.169, 5.71], [7.333, 11.032, 9.001], [8.417, 3.254, 9.035], [3.317, 6.902, 10.338], [2.177, 3.465, 9.488], [8.85, 10.116, 4.136]], "N": [[4.811, 8.393, 4.774], [10.883, 8.198, 8.545], [4.915, 9.732, 8.322], [2.128, 3.676, 1.863], [1.484, 4.748, 7.121], [6.658, 10.201, 3.297], [4.581, 2.024, 2.509], [4.269, 10.471, 1.177], [9.149, 1.066, 10.008], [11.294, 5.771, 1.76], [0.291, 0.142, 8.431], [4.812, 4.965, 3.319], [2.606, 10.499, 6.763], [5.842, 7.749, 1.901], [3.341, 0.157, 4.145], [3.079, 6.552, 1.341], [2.972, 7.46, 7.354], [6.063, 7.004, 7.199], [7.73, 7.511, 4.547], [9.468, 5.076, 10.31], [5.633, 6.933, 9.94], [9.268, 1.154, 4.389], [4.044, 4.796, 8.745], [1.759, 0.616, 1.7], [0.443, 2.271, 10.938], [7.128, 10.226, 0.12]], "O": [[7.951, 2.305, 1.515], [9.833, 3.497, 7.24], [1.095, 9.056, 1.778], [1.841, 8.911, 4.337], [2.003, 5.892, 3.954], [2.923, 3.26, 4.916], [0.383, 10.843, 4.657], [4.1, 5.6, 5.927], [5.7, 1.334, 9.655], [3.372, 2.066, 11.121], [2.183, 9.367, 9.494], [3.02, 1.596, 8.25], [11.318, 3.715, 4.799], [5.401, 1.816, 5.353], [1.293, 5.683, 10.136], [5.064, 4.498, 0.786], [10.624, 8.319, 4.205], [10.649, 10.684, 2.336], [8.54, 10.247, 6.5], [7.492, 1.535, 7.47], [9.341, 7.829, 1.338], [8.499, 4.336, 4.593], [7.624, 8.666, 8.957], [11.295, 10.522, 10.885], [10.147, 6.075, 6.063], [6.684, 4.363, 7.933], [1.018, 1.71, 6.183]]}}, "run_times": ["melt and quench on the learned potential PET-MAD-S 1.6 (with VASP's single points, to correct its pressure), 6 runs (97 atoms): 6,825 to 7,564 s each on 4 vCPUs (AMD EPYC).", "r²SCAN+rVV10 relaxation in VASP, 6 runs (97 atoms): 660 to 1,174 s each on 16 vCPUs (AMD EPYC).", "r²SCAN response to a field in VASP, 4 runs (97 atoms): 1,922 to 3,266 s each on 16 vCPUs (AMD EPYC).", "r²SCAN+rVV10 force constants in VASP, 4 runs (97 atoms): 885 to 1,158 s each on 16 vCPUs (AMD EPYC).", "r²SCAN+rVV10 elastic constants in VASP, 6 runs (97 atoms): 1,541 to 1,869 s each on 16 vCPUs (AMD EPYC).", "HSE06 levels in VASP, 4 runs (97 atoms): 228 to 655 s each on 16 vCPUs (AMD EPYC).", "r²SCAN optical spectrum in VASP, 4 runs (97 atoms): 795 to 1,279 s each on 16 vCPUs (AMD EPYC)."]}